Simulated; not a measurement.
{"formula": "C2H7GdO8S", "space_group": "P-1", "property": "Mössbauer parameters", "of": {"nucleus": "155Gd"}, "method": {"name": "r²SCAN+rVV10", "program": "dft", "known_error": "In our tests its isomer shifts missed 17 measured ones by 0.02 mm/s on average, of a range of 0.7."}, "notes": ["The parameters are for atoms at rest. Velocities are for the γ ray of 86.5 keV. The coupling is eQVzz, for the ground level's tabulated quadrupole moment Q of +1270 mb (Stone, IAEA, INDC(NDS)-0833, 2021).", "The isomer shift is against a source in SmPd₃, from the density at the nucleus by a straight line that is fitted to the measured shifts of 17 sites. Thirteen of those sites are in closely related silicides, and none is in an oxide. In our tests on three metals, Vzz was 0.4 to 1.6 times the measured one.", "Spin–orbit coupling is left out, which can move the gradients at and beside Gd. In our tests it moved some heavy elements' by next to nothing, and Bi's in Bi₂Se₃ by over half.", "The gradients are those of the magnetic state, whose order, uneven filling of the orbitals or slight distortion can give a site a gradient or an asymmetry that the structure's symmetry forbids.", "The remaining notes are on the crystal's structure and ground state.", "The gap in r²SCAN+rVV10 is typically 20 to 30% too narrow, by our tests.", "r²SCAN+rVV10 can choose the wrong magnetic order, or give one to a crystal that really has none."], "caution": "The crystal's structure or ground state is in some doubt; see the notes after the results.", "values": {"sites": {"Gd": {"isomer_shift_mm_per_s": 0.62, "quadrupole_coupling_mm_per_s": 2.43, "Vzz_1e21_V_per_m2": 5.53, "asymmetry": 0.48, "Vzz_axis": "at 37° to its shortest bond (to O)"}}}, "structure": {"cell": {"a": 6.693, "b": 6.812, "c": 8.557, "alpha": 68.32, "beta": 89.84, "gamma": 72.83}, "sites": [["Gd", "2i", 0.1185, 0.1477, 0.1323], ["H", "2i", 0.0724, 0.5206, 0.7108], ["H", "2i", 0.1155, 0.2962, 0.4268], ["H", "2i", 0.1759, 0.8188, 0.5069], ["H", "2i", 0.4036, 0.8159, 0.4486], ["H", "2i", 0.485, 0.3135, 0.2804], ["H", "2i", 0.4139, 0.4716, 0.8381], ["H", "2i", 0.4531, 0.5514, 0.3354], ["C", "2i", 0.2614, 0.6148, 0.1147], ["C", "2i", 0.4574, 0.4915, 0.2336], ["O", "2i", -0.0032, 0.6811, 0.6589], ["O", "2i", 0.1624, 0.9722, 0.7368], ["O", "2i", 0.1722, 0.8196, 0.0809], ["O", "2i", 0.1811, 0.5199, 0.0401], ["O", "2i", 0.21, 0.2406, 0.8457], ["O", "2i", 0.2524, 0.8747, 0.4119], ["O", "2i", 0.3166, 0.2502, 0.5743], ["O", "2i", 0.4885, 0.0513, 0.1681], ["S", "2i", 0.3005, 0.1014, 0.7473]], "relaxed_in": "r²SCAN+rVV10", "starting_structure": "a calculated one from the Materials Project"}, "ground_state": {"method": "r²SCAN+rVV10", "program": "dft", "energy_above_hull_meV_per_atom": 31, "magnetic_order": "ferromagnetic", "kind_of_order_is_decided_in_this_method": false}, "notes_on_the_results": {"notes": ["No hyperfine field is given, since in our tests at Eu and Gd its contact part was 3 to 8 times the whole measured field.", "The remaining notes are on the crystal's structure and ground state.", "The magnetic order is undecided, since the lowest states are too close to rank with confidence."]}, "run_times": {"this_property": ["r²SCAN+rVV10 single point with electric field gradients (38 atoms, 120 k-points, spin-polarised): 1.8 min on 16 vCPUs (AMD EPYC)."]}}